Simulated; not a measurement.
{"formula": "MnN", "space_group": "P6_3/mmc", "property": "relaxed structure and formation energy", "method": {"name": "r²SCAN", "program": "dft", "known_error": "On magnetic metals in our tests, it missed measured formation enthalpies by 0.08 eV per atom and volumes by 2% on average. Its competing phases and elements may have used any of our builds. Put on one zero, their energies agreed within 0.13 meV per atom in nine of ten, but about one magnetic run in fifty ended in another state."}, "notes": ["A learned potential took the relaxation's first steps, and DFT finished it. No distortion of lower symmetry was looked for, except any that an order of spins or orbitals brings, so the crystal may be unstable against one.", "The hull is built from a list of measured and predicted phases of these elements, in the same method. Most of those were relaxed by a learned potential and then loosely by DFT, which in a few left the potential's cell as it was.", "In our tests the cohesive energies of 22 transition metals missed by 0.4 eV per atom on average, and a compound carries its elements' errors in proportion.", "The states at the Fermi level are averaged over about 0.1 eV.", "The formation energy is relative to antiferromagnetic δ-Mn (lower in r²SCAN than its usual form) and N₂ molecules.", "r²SCAN can give a metal moments that are too large, or that the real one lacks, and can choose the wrong order.", "r²SCAN's large moments on Mn made several metals' volumes over 5% too large in our tests."], "caution": "Some of these results are doubtful; see the notes after them.", "values": {"formation_energy_eV_per_atom": -0.461, "energy_above_hull_meV_per_atom": 126, "cohesive_energy_eV_per_atom": 4.47, "band_gap_eV": 0.0, "states_at_fermi_level_per_eV_per_atom": 0.38, "unenhanced_sommerfeld_coefficient_mJ_per_K2_per_mol_of_atoms": 0.9, "density_g_per_cm3": 6.2, "volume_Å3_per_atom": 9.23, "magnetic_order": "antiferromagnetic", "kind_of_order_is_decided_in_this_method": true, "net_moment_μB_per_formula_unit": 0.0, "dimensions_of_bonding": 3, "is_polar": false, "nearest_neighbours_Å": {"Mn–N": 2.1}, "neighbours": {"Mn": "6 N at 2.10 Å and 8 Mn (2 at 2.54 and 6 at 2.90 Å) [MnN₆ octahedron]", "N": "6 Mn at 2.10 Å"}, "lowest_mixture_of_other_formulas": [{"formula": "Mn3N2", "space_group": "I4/mmm", "share_of_atoms": 0.833, "formation_energy_eV_per_atom": -0.585, "structure_is_from": "the Materials Project"}, {"formula": "N2", "space_group": "Pa-3", "share_of_atoms": 0.167, "formation_energy_eV_per_atom": -0.016, "structure_is_from": "the Materials Project"}], "energy_above_that_mixture_meV_per_atom": 29}, "structure": {"cell": {"a": 2.899, "c": 5.076}, "sites": [["Mn", "2a", 0, 0, 0], ["N", "2c", "1/3", "2/3", 0.25]], "relaxed_in": "r²SCAN", "before_relaxation": {"source": "a guess, made by putting other elements into a known structure and scaling its cell", "space_group": "P6_3/mmc", "cell": {"a": 2.853, "c": 5.214}, "sites": [["Mn", "2a", 0, 0, 0], ["N", "2c", "1/3", "2/3", 0.25]]}}, "notes_on_the_results": {"notes": ["Through its 6 N, Mn shares faces with 2 Mn, edges with 6 Mn, and corners with 12 Mn (Mn–N–Mn 133°).", "The crystal lies 126 meV per atom above another structure of this formula, one from the Materials Project in space group Fm-3m. That structure has a formation energy of −0.587 eV per atom and 9.2 Å³ per atom, and is listed with 2 atoms in its primitive cell. On its own mesh of k-points, that structure's gap is zero in r²SCAN (a full calculation may find another magnetic order, and a gap that differs by about 1 eV). The Materials Project or the COD lists a sample in that space group.", "The relaxed crystal is itself among the listed phases, one built by analogy.", "A non-collinear magnetic order, of which none was calculated, is likely to be lower.", "In its magnetic order, a distortion shifts atoms by up to 0.05 Å, which is averaged out in the structure that is given. Before that averaging, Mn has 6 N (2 at 2.07, 2 at 2.09 and 2 at 2.15 Å)."]}, "run_times": {"relaxation_and_ground_state": ["The learned potential PET-OMat, first guess at the structure, which DFT may not use (4 atoms): 9 s on 4 vCPUs (AMD EPYC).", "r²SCAN single point, 9 runs: from 4 s (4 atoms, 320 k-points, spin-polarised) to 13 s (8 atoms, 784 k-points, spin-polarised, light settings) on 4 vCPUs (AMD EPYC), summing to 69 s.", "r²SCAN single point, 6 runs (spin-polarised): from 8 s (16 atoms, 384 k-points, light settings) to 36 s (16 atoms, 2,016 k-points) on 16 vCPUs (AMD EPYC), summing to 91 s.", "r²SCAN relaxation (4 atoms, 1,352 k-points, spin-polarised, 10 steps): 14 s on 4 vCPUs (AMD EPYC).", "r²SCAN relaxation, 5 runs (spin-polarised): from 7 s (8 atoms, 676 k-points, 7 steps) to 21 s (16 atoms, 256 k-points, 7 steps) on 16 vCPUs (AMD EPYC), summing to 63 s.", "r²SCAN single point with band energies (16 atoms, 2,016 k-points, bands at 255 k-points, spin-polarised): 47 s on 16 vCPUs (AMD EPYC).", "Together these used 60 vCPU-minutes."]}}